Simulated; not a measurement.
{"formula": "KIO4", "space_group": "I4_1/a", "property": "point defect", "of": {"defect": "Ca on K's site"}, "method": {"name": "HSE06 supercell at one k-point, with the atoms held where r²SCAN left them after a search in PBEsol, and corrected for its size", "program": "VASP 6.6.1, with our DFT code for the band gap and the permittivities, and pydefect 0.10.1 for the correction"}, "notes": ["Charges from +1 to −1 were calculated, in a supercell of 60 atoms whose images lie 11.0 Å apart. There, at one mean-value k-point, away from Γ, VASP relaxed ten defect structures with PBEsol, and then, with r²SCAN, the best at each charge that the defect held. A relaxation stops, often at its first step in the second functional, once it is predicted to gain under 4 meV more in the first or 8 meV in the second, and that gain is counted. One that runs out of steps may have up to 50 meV left. The size correction (after Kumagai and Oba) uses a static permittivity of 5.4 to 5.9 by axis.", "Only the nearest neighbours are listed, so longer bonds may be left out.", "The remaining notes are on the crystal's structure and ground state.", "The gap in r²SCAN is typically 20 to 30% too narrow, by our tests."], "caution": "Some of these results are doubtful; see the notes after them.", "values": {"host_band_gap_eV": 4.44, "stable_charges": [1, 0], "further_charges_may_be_stable": true, "transition_levels": [{"charges": "+1/0", "above_valence_band_eV": null, "below_conduction_band_eV": null}]}, "structure": {"origin_choice": 2, "cell": {"a": 5.746, "c": 12.481}, "sites": [["K", "4a", 0, 0.25, 0.125], ["I", "4b", 0, 0.25, 0.625], ["O", "16f", 0.1334, 0.0314, 0.7046]], "relaxed_in": "r²SCAN", "starting_structure": "a calculated one from the Materials Project"}, "ground_state": {"method": "r²SCAN", "program": "our DFT code", "energy_above_hull_meV_per_atom": 78, "magnetic_order": "none"}, "notes_on_the_results": {"notes": ["VASP then ran HSE06 on two of the defect's structures and on the perfect cell, with the atoms held. Those are the states that were stable in r²SCAN or might become so, and the hybrid hasn't tested any other charge. The valence-band top is the perfect cell's highest level, moved by r²SCAN's step from its k-point to the true top, and the gap of 4.4 eV is HSE06's by our DFT code. These values leave out spin–orbit coupling, which hardly changes the ground state's gap.", "As the Fermi level rises through the gap, the defect's charge goes from +1 to 0. (+1/0) isn't settled: at a charge of 0, the study in r²SCAN, with self-interaction taken out, traps its electron, and the hybrid binds it less than that study does, and by under 0.6 eV if at all, on a structure from that study. It isn't known whether the defect can turn negative.", "Counting from the valence-band top, the study from r²SCAN's energies, in the same gap, has (+1/0) at 3.01 eV. That study's energy at a charge of 0 isn't plain r²SCAN's, whose self-interaction tends to spread a carrier. The trapped electron's energy is taken from its orbital, as calculated in the same structure without that carrier. Not all of that study's levels are settled.", "At a charge of +1, it has 8 O at 2.56 Å, where K had 8 O at 2.78 to 2.84 Å.", "With self-interaction taken out, the study in r²SCAN traps an electron 1.43 eV from the conduction-band bottom, at a charge of 0. Methods can differ by half an eV or more on such a carrier, even on one structure.", "At a charge of −1 the extra electrons spread widely from each of the search's usual starting structures that settled in PBEsol, whose conduction band lies too low. So four distorted starting structures were relaxed again at a k-point where that band lies 0.42 eV higher. None gave a settled structure with those electrons localised in the gap. A DX centre isn't ruled out.", "These further numbers aren't settled. A state at a charge of 0 isn't counted, since a carrier is bound less than in r²SCAN with its self-interaction taken out. If it is counted, then by HSE06's own states, at +1 and 0, (+1/0) lies 0.45 eV below the conduction-band bottom.", "No starting structure put a second electron into the first one's distortion, so a state with two may lie lower than any here, which would deepen its level or add one.", "HSE06 often makes so wide a gap too narrow, by a few tenths of an eV or, in the widest, by over 2 eV, so levels may lie further from one edge or both than is given, and one just inside the true gap may be missed."], "on_the_method": {"known_error": "Twenty donors' levels were 0.13 eV from measured ones on average, but the eight deeper than 0.1 eV were 0.3 off and the worst 1.2."}}, "run_times": {"this_property": ["Our DFT code, r²SCAN single point (12 atoms, 4×4×4 k-mesh): 11 s on 4 vCPUs (Intel Xeon).", "Our DFT code, HSE06 single point with band energies (12 atoms, 32 k-points, bands at 1 k-point): 17 s on 16 vCPUs (AMD EPYC).", "Our DFT code, r²SCAN single point with band energies (12 atoms, 5×5×5 k-mesh, bands at 4 k-points): 13 s on 4 vCPUs (Intel Xeon).", "Our DFT code, r²SCAN DFPT Γ-point phonons, permittivity and Born charges with their ground state (12 atoms, 4×4×4 k-mesh, further k-points of its own for the field's response): 17 s on 16 vCPUs (AMD EPYC).", "pydefect, finite-size charge corrections, 16 runs: 1 to 3 s each on 4 vCPUs (AMD EPYC), summing to 35 s.", "Its runs, timed or not, include those on the perfect crystal, and the semilocal search for the defect's structures."]}}